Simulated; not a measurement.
{"formula": "La2Rh4PtAs3", "space_group": "P-4m2", "property": "orbital make-up of the electronic states", "method": {"name": "r²SCAN, with Löwdin's projections of the states", "program": "our DFT code", "known_error": "In our tests on 61 crystals, our DFT code and VASP agreed within 0.05 eV on a centre and 1 point on a share nine times in ten, but another choice of orbitals often changes a share by 10 to 60% of itself, and typically moves a centre by 0.1 eV, or by 0.3 for an early metal's d and 0.7 for a metal's p."}, "notes": ["Our DFT code projects the states on free atoms' orbitals, made orthogonal by Löwdin's method, and our own script averages over energy, so counts and shares are approximate.", "A shell's centre is the mean energy of the middle 80% of its filled states, over all its element's atoms, and its marks are the means around their 10% and 90% points. Its count includes its share of the bonds, so a formally empty shell has one too.", "Energies are from the Fermi level, and states are counted down to −12 eV, or −17 for La 5d, As 4s and As 4p. A shell may have gaps between its marks, so its centre is a mean and needn't be a level. Weight in a distant band can pull a mark far out, and the centre too.", "Densities of states are of both spins, and are converged to about 5%, except beside narrow peaks and in dips. Those at the Fermi level are averaged over about 0.1 eV, so beside a steep edge they take in its tail.", "The rest of the states lies in shells that aren't named, such as most elements' outer s, or in no orbital, as between the atoms. Most metals' empty p shells aren't projected on, so their neighbours' counts and shares take in part of that weight.", "The d shell of La is wide enough to take in part of the neighbours' states, so its weight in the filled states and at the Fermi level can be too high.", "The f shell of La is empty in the free atom, so its count is mixed in from other states, and its weight in the filled states and at the Fermi level depends much on the projection.", "These states are calculated without spin–orbit coupling, which would split Pt 5d."], "structure": {"cell": {"a": 4.085, "c": 11.152}, "sites": [["La", "2g", 0, 0.5, 0.2676], ["Rh", "1a", 0, 0, 0], ["Rh", "1b", 0.5, 0.5, 0], ["Rh", "2g", 0, 0.5, 0.6643], ["Pt", "1c", 0.5, 0.5, 0.5], ["As", "1d", 0, 0, 0.5], ["As", "2g", 0, 0.5, 0.8756]], "relaxed_in": "r²SCAN", "starting_structure": "a calculated one from the Alexandria database"}, "values": {"filled_shells": {"La 5d": {"electrons_per_atom": 2.1, "centre_eV": -2.94, "lower_mark_eV": null, "upper_mark_eV": -0.5}, "La 4f": {"electrons_per_atom": 0.2, "centre_eV": -1.84, "lower_mark_eV": -4.4, "upper_mark_eV": -0.3}, "Rh 4d": {"electrons_per_atom": 8.3, "centre_eV": -2.73, "lower_mark_eV": -5.1, "upper_mark_eV": -1.0}, "Pt 5d": {"electrons_per_atom": 9.0, "centre_eV": -3.0, "lower_mark_eV": -4.7, "upper_mark_eV": -1.0}, "As 4s": {"electrons_per_atom": 1.6, "centre_eV": -11.96, "lower_mark_eV": -12.6, "upper_mark_eV": -6.8}, "As 4p": {"electrons_per_atom": 3.4, "centre_eV": -4.43, "lower_mark_eV": -6.1, "upper_mark_eV": -1.1}}, "states_at_the_fermi_level_per_eV_per_atom": 0.43, "mean_states_per_eV_per_atom_in_ranges_from_the_fermi_level": {"−1.5 to 0 eV": 0.79, "−0.3 to 0 eV": 0.52, "0 to 0.3 eV": 0.46, "0 to 1.5 eV": 0.51}, "shares_at_the_fermi_level_percent": {"Rh 4d": 36, "As 4p": 22, "La 5d": 17, "Pt 5d": 10, "La 4f": 4, "As 4s": 2, "the rest": 10}, "states_at_the_fermi_level_per_eV_per_atom_of_its_element": {"La 5d": 0.36, "La 4f": 0.08, "Rh 4d": 0.39, "Pt 5d": 0.42, "As 4s": 0.024, "As 4p": 0.32}}, "ground_state": {"method": "r²SCAN", "program": "our DFT code", "energy_above_hull_meV_per_atom": 103, "magnetic_order": "none"}, "notes_on_the_results": {"notes": ["Part of La 5d lies far down, among the s bands, which pull its lower mark down to −7.9 eV, so that isn't given as a value.", "Within 1.5 eV of the Fermi level the density of states, per eV and atom and averaged over about 0.1 eV, is highest (1.33) at the lower end of that range. Within 1.5 eV of the Fermi level it is lowest (0.38) at +1.15 eV."]}, "run_times": {"this_property": ["Our DFT code, r²SCAN single point with density of states (10 atoms, 324 k-points, 1,536-point k-mesh for the density of states): 23 s on 16 vCPUs (AMD EPYC)."]}}